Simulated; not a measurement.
{"formula": "CsCuRu2O8", "space_group": "R-3", "property": "orbital make-up of the electronic states", "method": {"name": "r²SCAN+U (U = 3 eV on Cu), with Löwdin's projections of the states", "program": "our DFT code", "known_error": "In our tests on eleven compounds of Cr to Ni, VASP's U, which acts on other orbitals than our DFT code's, gave the d states 1 to 9 points more of the valence edge, in one made the lowest empty state another band's, and moved the d states' centre up by up to 0.4 eV and the anion's p down by up to 0.6 in the five where those were compared, while another choice of orbitals often changes a share by 10 to 60% of itself."}, "notes": ["Our DFT code projects the states on free atoms' orbitals, made orthogonal by Löwdin's method, and our own script averages over energy, so counts and shares are approximate.", "A shell's centre is the mean energy of the middle 80% of its filled states, over all its element's atoms, and its marks are the means around their 10% and 90% points. Its count includes its share of the bonds, so a formally empty shell has one too.", "What a shell has below the lowest energy that is counted, as in the 2s bands of N, O and F, is left out, so its count can be short.", "Energies are from the Fermi level, and states are counted down to −12 eV, or −17 for Cs 5p. A shell may have gaps between its marks, so its centre is a mean and needn't be a level. Weight in a distant band can pull a mark far out, and the centre too.", "The U lowers the filled states of the shell that it acts on and raises the empty ones, so these figures depend on its size.", "Densities of states are of both spins, and are converged to about 5%, except beside narrow peaks and in dips. Those at the Fermi level are averaged over about 0.1 eV, so beside a steep edge they take in its tail.", "The empty d shell of Cs isn't projected on, though those of Ca, Sr and Ba are. So the other atoms' figures take in part of that weight, and can read up to about a fifth higher than they would beside one of those three.", "The rest of the states lies in shells that aren't named, such as most elements' outer s, or in no orbital, as between the atoms. Most metals' empty p shells aren't projected on, so their neighbours' counts and shares take in part of that weight.", "These states are calculated without spin–orbit coupling, which would split Cs 5p.", "The remaining notes are on the crystal's structure and ground state.", "r²SCAN+U can choose the wrong magnetic order, or give one to a crystal that really has none."], "caution": "The crystal's structure or ground state is in some doubt; see the notes after the results.", "structure": {"cell": {"a": 5.15, "c": 26.564}, "sites": [["Cs", "3a", 0, 0, 0], ["Cu", "3b", 0, 0, 0.5], ["Ru", "6c", 0, 0, 0.2321], ["O", "6c", 0, 0, 0.2974], ["O", "18f", -0.002, 0.3537, 0.122]], "relaxed_in": "r²SCAN+U (U = 3 eV on Cu)", "starting_structure": "a calculated one from the Alexandria database"}, "values": {"filled_shells": {"Cs 5p": {"electrons_per_atom": 6.0, "centre_eV": -7.97, "lower_mark_eV": -8.2, "upper_mark_eV": -6.7}, "Cu 3d": {"electrons_per_atom": 9.3, "centre_eV": -3.15, "lower_mark_eV": -5.5, "upper_mark_eV": -1.3}, "Ru 4d": {"electrons_per_atom": 5.3, "centre_eV": -6.52, "lower_mark_eV": -7.7, "upper_mark_eV": -2.1}, "O 2p": {"electrons_per_atom": 4.7, "centre_eV": -4.41, "lower_mark_eV": -7.3, "upper_mark_eV": -2.2}}, "states_at_the_fermi_level_per_eV_per_atom": 0.34, "mean_states_per_eV_per_atom_in_ranges_from_the_fermi_level": {"−1.5 to 0 eV": 0.26, "−0.3 to 0 eV": 0.44, "0 to 0.3 eV": 0.24, "0 to 1.5 eV": 0.33}, "shares_at_the_fermi_level_percent": {"O 2p": 57, "Ru 4d": 35, "Cu 3d": 4, "the rest": 4}, "states_at_the_fermi_level_per_eV_per_atom_of_its_element": {"Cu 3d": 0.17, "Ru 4d": 0.71, "O 2p": 0.29}}, "ground_state": {"method": "r²SCAN+U", "program": "our DFT code", "energy_above_hull_meV_per_atom": 62, "magnetic_order": "ferrimagnetic", "kind_of_order_is_decided_in_this_method": false}, "notes_on_the_results": {"notes": ["Within 1.5 eV of the Fermi level the density of states, per eV and atom and averaged over about 0.1 eV, is highest (0.90) at +0.95 eV. It stays above half of that from +0.73 to +1.08 eV. Within 1.5 eV of the Fermi level it is lowest (0.000) at the upper end of that range.", "The remaining notes are on the crystal's structure and ground state.", "The magnetic order is undecided, since the lowest states are too close to rank with confidence.", "The electrons with a U may settle in several states, and this is the lowest that a search found in this cell.", "The crystal comes out as a metal with its U, which suits insulators: a U favours moments, and an order of charges or orbitals that would open a gap can be missed.", "The ground state leaves out spin–orbit coupling, which is strong on Ru, and can change or remove the moments, and with them the order and any gap."]}, "run_times": {"this_property": ["Our DFT code, r²SCAN+U single point with density of states (12 atoms, 8×8×8 k-mesh, 15×15×15 k-mesh for the density of states, spin-polarised): 3.1 min on 16 vCPUs (Intel Xeon)."]}}